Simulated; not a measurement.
{"material": "amorphous Ni₇₆P₂₄", "nominal_atomic_percent": {"Ni": 76.0, "P": 24.0}, "how_its_cells_were_made": "The learned potential PET-MAD-S 1.6 cooled 6 melts of about 100 atoms (starting temperature 1600 to 1800 K) at 17 to 20 K/ps, with its pressure corrected to DFT's, to 45% of their starting temperature, and then to 300 K in a few ps. VASP, in r²SCAN at one k-point, with collinear spin from a ferromagnetic start, then relaxed each glass's atoms and volume at 0 K. So fast a quench leaves more disorder than a real glass has, and the composition may really crystallise or unmix.", "cell": "Number 6 of 6. One cell's values scatter about the glass's.", "atoms_in_the_cell": {"Ni": 76, "P": 24}, "structure": {"method": "A learned potential's quench, relaxed in r²SCAN by VASP.", "cubic_cell_side_angstrom": 10.253, "positions_angstrom": {"Ni": [[0.27, 2.81, 4.0], [6.6, 3.27, 8.9], [2.85, 3.38, 6.8], [0.12, 4.25, 6.24], [8.56, 2.37, 0.2], [5.14, 8.9, 10.13], [2.21, 1.63, 4.9], [3.0, 9.0, 6.87], [9.91, 0.6, 1.77], [3.6, 5.76, 7.1], [4.88, 3.8, 2.77], [7.42, 7.26, 6.9], [9.9, 7.86, 10.01], [0.39, 9.76, 8.06], [8.99, 3.53, 8.14], [0.64, 2.75, 1.54], [7.64, 2.9, 6.31], [10.22, 1.65, 6.36], [3.07, 7.15, 5.19], [5.01, 7.84, 3.86], [0.17, 0.19, 4.24], [3.16, 5.81, 3.03], [0.1, 4.21, 9.99], [5.86, 9.67, 2.11], [4.6, 3.57, 0.24], [5.25, 7.45, 8.13], [8.23, 2.37, 2.71], [0.91, 6.68, 3.87], [7.03, 0.54, 5.76], [9.18, 6.08, 8.37], [7.91, 0.08, 3.53], [1.45, 5.07, 8.06], [7.04, 9.49, 7.86], [5.95, 1.86, 1.65], [2.21, 4.64, 1.04], [2.44, 3.24, 9.34], [8.47, 8.66, 1.78], [6.49, 0.78, 9.75], [5.27, 3.11, 6.63], [1.39, 7.48, 8.1], [9.15, 4.41, 2.04], [8.79, 10.04, 9.86], [6.83, 4.02, 1.16], [4.39, 1.91, 8.77], [2.07, 7.97, 0.39], [2.7, 10.18, 9.63], [8.71, 4.26, 4.52], [3.06, 9.8, 1.92], [5.42, 8.9, 6.09], [6.23, 2.42, 4.3], [4.23, 7.49, 1.53], [6.13, 5.24, 7.36], [0.87, 8.33, 5.64], [7.34, 8.27, 4.61], [8.99, 9.36, 6.14], [6.07, 6.07, 2.5], [2.23, 1.22, 7.67], [4.43, 0.93, 5.92], [6.91, 5.83, 4.92], [0.3, 6.32, 1.58], [4.58, 5.02, 4.88], [3.11, 9.56, 4.47], [0.72, 8.73, 2.37], [4.71, 9.99, 8.1], [2.88, 1.9, 1.01], [2.09, 4.65, 4.89], [8.41, 1.22, 8.0], [4.24, 1.24, 3.29], [3.4, 6.02, 9.56], [8.16, 6.29, 0.91], [0.49, 1.56, 9.63], [8.62, 6.54, 3.26], [9.43, 6.57, 5.65], [2.59, 3.2, 3.04], [7.35, 7.8, 9.46], [5.92, 5.81, 9.96]], "P": [[2.68, 7.93, 3.08], [5.23, 6.8, 5.95], [8.96, 8.35, 8.07], [9.46, 8.4, 4.02], [1.44, 0.03, 6.11], [3.4, 8.2, 8.87], [0.71, 9.75, 0.22], [4.32, 5.35, 1.28], [8.2, 5.03, 6.6], [3.98, 2.94, 4.81], [0.85, 2.94, 7.93], [6.99, 4.26, 3.29], [1.68, 1.14, 2.77], [6.23, 1.38, 7.59], [4.38, 4.16, 8.4], [1.35, 6.23, 6.2], [5.58, 10.02, 4.24], [8.69, 1.76, 4.76], [7.73, 0.61, 1.38], [1.11, 6.13, 9.88], [6.51, 7.75, 1.22], [0.92, 4.66, 2.91], [8.16, 4.58, 9.86], [4.54, 0.68, 0.5]]}}, "density": {"method": "The volume that VASP's r²SCAN gave after the learned potential's quench.", "known_error": "Against 31 measured amorphous metals it was 3% high on average, and its root-mean-square error in a change was 9%.", "g_per_cm3": 8.02}}